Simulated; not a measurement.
{"material": "amorphous As₄₅S₅₅", "family": "infrared chalcogenide glasses", "design": {"base": "As", "second": "S", "second_percent": 55, "third": null, "third_percent": 0, "fourth": null, "fourth_percent": 0}, "nominal_atomic_percent": {"As": 45.0, "S": 55.0}, "method": "One cell of this glass, which learned potentials quenched from the melt and DFT then relaxed. One cell's values scatter about the glass's. The melts were cooled under a load, which was chosen to bring six trial glasses near their measured densities. So fast a quench leaves more disorder than a real glass has, and the composition may really crystallise or unmix. VASP then calculated the cells in r²SCAN+rVV10 at one k-point, without spin. A cell counts as relaxed if no force is over 0.15 eV/Å. A learned potential proposes how the ions follow a strain or a field, and directions in which it slides are pinned. That can leave one cell's modulus a fifth too high. The moduli are Voigt's averages, an upper bound. Neighbours are counted within 0.4 Å of the sum of their covalent radii but not across four-membered rings, and their means are over the atoms. The mean bond length averages each kind of bond's median. The formation energy is from the elements' crystals and molecules, whose runs had their own cutoff and k-meshes, with no correction. The electrons' responses are plain r²SCAN's. The spectrum is of independent electrons on a finer mesh, with the empty bands raised by HSE06's shift. Tauc's line is fitted where α is 100,000 to 400,000 per cm. The index is at 1550 nm, from that spectrum alone. The index leaves out the defects' absorption, below the Tauc gap or under 0.25 eV in r²SCAN. A nearly gapless cell's index can be a fifth from the others'.", "check_against_measurements": {"summary": "Against measurements on chalcogenide films and glasses, this method's mean error, and its root-mean-square error in a change, were: density 3% low and 4% (32 cases, and 1 with no value); Young's modulus 14% low and 20% (32 cases); index 7% high and 11% (18 cases); dielectric constant κ 4% high and 24% (8 cases, and 2 with no value); Tauc gap 22% low and 29% (27 cases). Over amorphous materials of all sorts, they were 1% high and 2% for 50 bond lengths, and 1% high and 13% for 53 coordination numbers. Between like materials the Tauc gap did no better than predicting no change. There were too few cases to judge dielectric constant κ. No formation energy or thermal conductivity was compared.", "properties": {"density": {"bar": "met", "least_change_taken_as_resolved": "10%"}, "Young's modulus": {"bar": "missed, with an error in a change of 20%, against a bar of 13% and 44% for predicting no change", "least_change_taken_as_resolved": "22%"}, "refractive index": {"bar": "missed, with an error in a change of 11%, against a bar of 3.5% and 22% for predicting no change", "least_change_taken_as_resolved": "13%"}, "mean bond length": {"bar": "missed, with an error in a change of 2.7% among films, against a bar of 2% and 22% for predicting no change", "least_change_taken_as_resolved": "4%"}, "mean coordination number": {"bar": "missed, with an error in a change of 13% (15% among films), against a bar of 10% and 69% for predicting no change", "least_change_taken_as_resolved": "17%"}}, "failed": {"Tauc gap, between like materials": "an error in a change of 29%, against a bar of 9% and 24% for predicting no change"}}, "atoms_in_the_cell": {"As": 44, "S": 54}, "density_g_per_cm3": 3.226, "youngs_modulus_gpa": 16.182, "mean_coordination": 2.449, "mean_bond_length_angstrom": 2.307, "formation_energy_ev_per_atom": -0.068, "bulk_modulus_gpa": 12.865, "shear_modulus_gpa": 6.27, "failures": [], "structure_from_the_learned_potential": {"cubic_cell_side_angstrom": 13.606, "positions_angstrom": {"As": [[6.091, 13.346, 8.913], [10.454, 1.598, 0.623], [4.585, 7.882, 0.375], [4.828, 9.494, 5.222], [8.265, 6.09, 8.673], [3.512, 0.128, 7.18], [10.618, 11.773, 3.708], [11.436, 9.535, 11.032], [3.34, 4.213, 4.019], [5.272, 5.266, 10.032], [7.271, 10.585, 2.844], [9.453, 9.3, 8.12], [6.588, 2.317, 2.542], [0.485, 11.356, 3.141], [11.327, 3.433, 11.098], [10.878, 2.283, 6.033], [1.065, 10.196, 9.78], [1.787, 0.863, 3.714], [8.624, 12.627, 0.328], [8.785, 6.768, 2.786], [0.514, 1.627, 6.908], [1.804, 6.059, 7.685], [0.234, 8.093, 0.232], [4.825, 11.32, 11.402], [6.769, 8.781, 13.081], [2.514, 3.346, 12.579], [10.625, 5.029, 0.456], [13.293, 6.919, 8.662], [0.763, 0.996, 0.758], [11.194, 7.222, 4.881], [12.364, 11.093, 9.27], [0.733, 6.27, 5.399], [2.573, 10.48, 0.134], [11.663, 8.275, 1.443], [1.448, 9.709, 7.376], [10.369, 13.597, 10.767], [8.493, 0.339, 5.173], [1.802, 9.267, 3.734], [8.322, 10.91, 9.723], [5.773, 2.479, 5.612], [5.66, 7.076, 4.885], [1.984, 3.198, 9.604], [7.273, 6.422, 10.963], [6.105, 4.454, 13.292]], "S": [[10.191, 2.062, 9.744], [3.606, 6.492, 4.186], [4.71, 1.514, 8.553], [12.378, 10.459, 4.363], [3.794, 3.475, 6.122], [2.925, 7.985, 7.623], [10.48, 8.012, 9.678], [9.496, 10.563, 11.603], [2.961, 12.214, 12.332], [10.866, 12.982, 0.689], [8.908, 1.69, 6.964], [1.122, 3.23, 0.772], [13.12, 8.592, 7.164], [1.511, 0.069, 8.255], [5.918, 10.861, 13.367], [12.169, 0.511, 6.715], [11.986, 1.821, 12.549], [13.303, 1.06, 2.775], [9.418, 9.926, 3.013], [5.695, 3.398, 11.301], [1.106, 4.306, 4.334], [6.495, 4.802, 8.126], [4.414, 11.915, 8.215], [0.324, 10.316, 13.383], [1.524, 12.504, 4.809], [6.573, 7.278, 2.794], [10.451, 7.192, 13.422], [6.703, 10.731, 5.051], [5.908, 13.322, 11.167], [1.422, 4.772, 11.135], [6.468, 8.501, 10.845], [2.647, 0.129, 1.751], [7.685, 12.824, 2.427], [5.013, 2.942, 1.01], [4.319, 5.877, 12.962], [8.821, 4.695, 1.815], [9.508, 4.215, 12.253], [7.584, 8.044, 7.766], [9.708, 12.085, 5.752], [3.875, 10.045, 3.245], [12.231, 5.509, 5.915], [10.078, 1.488, 4.03], [3.253, 8.79, 12.378], [5.137, 1.137, 3.855], [6.596, 3.988, 4.121], [12.041, 6.54, 2.835], [1.873, 1.605, 11.247], [8.382, 1.201, 13.329], [9.164, 6.19, 4.931], [1.641, 7.828, 1.953], [13.563, 3.142, 8.543], [0.57, 8.095, 10.379], [12.559, 12.913, 10.555], [9.499, 12.664, 8.89]]}}, "structure_relaxed_by_dft": {"cubic_cell_side_angstrom": 13.73, "positions_angstrom": {"As": [[6.067, 13.385, 8.939], [10.397, 1.578, 0.601], [4.628, 7.972, 0.33], [4.839, 9.571, 5.218], [8.489, 6.157, 8.852], [3.485, 0.141, 7.14], [10.739, 11.86, 3.842], [11.483, 9.669, 11.192], [3.411, 4.368, 4.115], [5.524, 5.317, 10.204], [7.385, 10.696, 2.941], [9.518, 9.406, 8.268], [6.62, 2.444, 2.601], [0.444, 11.469, 3.123], [11.473, 3.353, 11.331], [10.985, 2.214, 5.967], [1.011, 10.212, 9.937], [1.805, 0.868, 3.645], [8.784, 12.579, 0.544], [8.867, 6.86, 2.738], [0.466, 1.658, 6.968], [1.7, 6.147, 7.78], [0.249, 8.14, 0.264], [4.803, 11.423, 11.476], [6.821, 8.883, 13.17], [2.597, 3.354, 12.613], [10.732, 5.045, 0.493], [13.296, 6.984, 8.721], [0.838, 1.011, 0.658], [11.303, 7.325, 4.829], [12.451, 11.187, 9.411], [0.692, 6.364, 5.469], [2.581, 10.534, 0.084], [11.738, 8.32, 1.375], [1.336, 9.81, 7.52], [10.516, 13.714, 10.916], [8.551, 0.261, 5.31], [1.832, 9.433, 3.748], [8.396, 11.093, 9.83], [5.898, 2.755, 5.712], [5.739, 7.181, 4.826], [1.992, 3.151, 9.59], [7.496, 6.511, 11.166], [6.136, 4.525, 13.467]], "S": [[10.38, 2.06, 9.862], [3.649, 6.652, 4.211], [4.839, 1.502, 8.395], [12.542, 10.526, 4.396], [3.924, 3.762, 6.245], [2.822, 8.09, 7.677], [10.521, 8.133, 9.865], [9.534, 10.707, 11.722], [2.913, 12.281, 12.406], [10.97, 13.118, 0.911], [9.058, 1.721, 7.009], [1.154, 3.264, 0.662], [13.138, 8.699, 7.258], [1.528, 0.116, 8.29], [6.027, 11.005, 13.376], [12.278, 0.478, 6.742], [12.025, 1.633, 12.716], [13.464, 1.052, 2.663], [9.545, 10.025, 3.089], [5.773, 3.428, 11.498], [1.167, 4.424, 4.377], [6.823, 4.738, 8.368], [4.374, 12.034, 8.155], [0.31, 10.354, 13.488], [1.495, 12.656, 4.768], [6.645, 7.387, 2.738], [10.529, 7.186, 13.498], [6.753, 10.756, 5.124], [5.706, 13.487, 11.182], [1.672, 4.828, 11.082], [6.548, 8.542, 10.952], [2.696, 0.106, 1.705], [7.797, 12.937, 2.626], [5.023, 3.045, 1.065], [4.376, 5.959, 13.023], [8.919, 4.752, 1.863], [9.61, 4.04, 12.499], [7.71, 8.062, 7.882], [9.804, 12.119, 5.882], [3.916, 10.209, 3.256], [12.302, 5.582, 5.872], [10.1, 1.318, 4.036], [3.297, 8.857, 12.443], [5.228, 1.313, 4.027], [6.645, 4.184, 4.093], [12.102, 6.588, 2.78], [1.92, 1.619, 11.285], [8.409, 0.934, 13.413], [9.21, 6.399, 4.912], [1.638, 7.946, 2.013], [13.618, 3.092, 8.666], [0.433, 8.109, 10.497], [12.695, 12.956, 10.761], [9.649, 12.799, 9.003]]}}, "run_times": ["melt and quench on a learned NEP in LAMMPS, and an anneal on PET-MAD-S 1.6, 6 runs (98 to 102 atoms): 1,217 to 1,537 s each on 4 vCPUs (AMD EPYC).", "r²SCAN+rVV10 relaxation in VASP, 6 runs (98 to 102 atoms): 311 to 1,939 s each on 16 vCPUs (AMD EPYC, Intel Xeon).", "r²SCAN response to a field in VASP, 4 runs (98 to 102 atoms): 1,039 to 4,708 s each on 16 vCPUs (AMD EPYC, Intel Xeon).", "r²SCAN+rVV10 force constants in VASP, 4 runs (98 to 102 atoms): 478 to 748 s each on 16 vCPUs (AMD EPYC, Intel Xeon).", "r²SCAN+rVV10 elastic constants in VASP, 5 runs (98 to 102 atoms): 613 to 1,278 s each on 16 vCPUs (Intel Xeon).", "HSE06 levels in VASP, 4 runs (98 to 102 atoms): 133 to 203 s each on 16 vCPUs (AMD EPYC, Intel Xeon).", "r²SCAN optical spectrum in VASP, 4 runs (98 to 102 atoms): 396 to 467 s each on 16 vCPUs (Intel Xeon).", "r²SCAN+rVV10 elastic constants in VASP, with no result: 1,058 s on 16 vCPUs (AMD EPYC)."]}